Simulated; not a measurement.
{"formula": "WO2F2", "space_group": "Pmc2_1", "property": "relaxed structure and formation energy", "method": {"name": "r²SCAN+rVV10", "program": "our DFT code", "known_error": "On layered crystals in our tests, it missed measured formation enthalpies by 0.08 eV per atom and volumes by 1.9% on average; but in 131 F-rich crystals, r²SCAN+rVV10, mostly without a U, made every volume smaller than the measured one, by 6% on average. Its competing phases and elements may have used any of our builds. Put on one zero, their energies agreed within 0.13 meV per atom in nine of ten, but about one magnetic run in fifty ended in another state."}, "notes": ["A learned potential took the relaxation's first steps, and DFT finished it. No distortion of lower symmetry was looked for, except any that an order of spins or orbitals brings, so the crystal may be unstable against one.", "The values with spin–orbit coupling rest on a further run, with no atom moved. All the others leave it out. In our tests on six compounds, our DFT code and VASP differed by 0.01 eV per atom on average in the coupling's effect on the formation energy.", "The hull is built from a list of measured and predicted phases of these elements, in the same method. Most of those were relaxed by a learned potential and then loosely by DFT, which in a few left the potential's cell as it was.", "In our tests the cohesive energies of 22 transition metals missed by 0.4 eV per atom on average, and a compound carries its elements' errors in proportion.", "A label such as O1 counts that element's sites, in the structure's order.", "The formation energy is relative to bcc W, O₂ molecules and F₂ molecules.", "The relaxed crystal is itself among the listed phases, one from the Materials Project.", "The gap in r²SCAN+rVV10 is typically 20 to 30% too narrow, by our tests."], "caution": "Some of these results are doubtful; see the notes after them.", "structure": {"cell": {"a": 6.459, "b": 3.878, "c": 7.67}, "sites": [["W", "2a", 0, 0.0539, 0], ["O", "2a", 0, 0.0052, 0.2284], ["O", "2a", 0, 0.496, 0.481], ["F", "4c", 0.2798, 0.0186, 0.4654]], "relaxed_in": "r²SCAN+rVV10", "before_relaxation": {"source": "a calculated one from the Materials Project", "space_group": "Pmc2_1", "cell": {"a": 6.514, "b": 3.881, "c": 7.671}, "sites": [["W", "2a", 0, 0.0541, 0], ["O", "2a", 0, 0.0051, 0.2303], ["O", "2a", 0, 0.4929, 0.4821], ["F", "4c", 0.2805, 0.0139, 0.4675]]}}, "values": {"formation_energy_eV_per_atom": -2.581, "energy_above_hull_meV_per_atom": 60, "cohesive_energy_eV_per_atom": 5.75, "band_gap_eV": 2.85, "gap_is_direct": false, "least_direct_gap_eV": 3.74, "density_g_per_cm3": 4.39, "volume_Å3_per_atom": 19.21, "magnetic_order": "none", "formation_energy_with_spin_orbit_eV_per_atom": -2.569, "band_gap_with_spin_orbit_eV": 2.81, "least_direct_gap_with_spin_orbit_eV": 3.7, "dimensions_of_bonding": 2, "is_polar": true, "nearest_neighbours_Å": {"W–O": 1.75, "W–F": 1.85}, "neighbours": {"W": "4 O (2 at 1.75 to 1.76 and 2 at 2.10 to 2.14 Å) and 2 F at 1.85 Å [WO₄F₂ octahedron, uneven bonds, angles 80 to 101°]", "O1": "2 W at 1.76 and 2.10 Å (180° apart)", "O2": "2 W at 1.75 and 2.14 Å (171° apart)", "F": "1 W at 1.85 Å"}, "shortest_distances_of_other_pairs_Å": {"W–W": 3.86}, "lowest_mixture_of_other_formulas": [{"formula": "WOF4", "space_group": "I4", "share_of_atoms": 0.6, "formation_energy_eV_per_atom": -2.814, "structure_is_from": "the Materials Project"}, {"formula": "WO3", "space_group": "P-1", "share_of_atoms": 0.4, "formation_energy_eV_per_atom": -2.332, "structure_is_from": "the Materials Project"}], "energy_above_that_mixture_meV_per_atom": 41}, "notes_on_the_results": {"notes": ["In a separate calculation of its elastic constants at 0 K, a strain lowered the structure's energy, so it came out mechanically unstable. These values are for it undistorted.", "Through its 4 O and 2 F, W shares corners with 4 W (W–O–W 171 to 180°).", "The strongest bonds, judged by their lengths, form layers, and the shortest contact between those is F–F at 2.84 Å.", "The crystal lies 60 meV per atom above another structure of this formula, one from the Materials Project in space group Cmcm. That structure has a formation energy of −2.640 eV per atom and 12.4 Å³ per atom, and is listed with 10 atoms in its primitive cell. On its own mesh of k-points, that structure's gap is 3.3 eV in r²SCAN+rVV10.", "No moments survive from a start with parallel spins.", "The band gap is indirect, from the zone-boundary point k = (0.5, 0.5, 0) to Γ. The least direct gap lies at the zone-boundary point k = (0.5, 0.5, 0). Here k is in the reciprocal axes of the conventional cell."]}, "run_times": {"relaxation_and_ground_state": ["Our DFT code, r²SCAN+rVV10 single point, 2 runs (10 atoms): 9 s (54 k-points, spin-polarised) and 15 s (45 k-points) on 4 vCPUs.", "Our DFT code, r²SCAN+rVV10 relaxation, 2 runs (10 atoms): 20 s (54 k-points, 8 steps) and 30 s (200 k-points, 2 steps) on 4 vCPUs.", "Our DFT code, r²SCAN+rVV10 single point with band energies, 3 runs (10 atoms, 54 k-points): from 10 s (bands at 10 k-points) to 16 s (bands at 87 k-points) on 4 vCPUs, summing to 39 s.", "Our DFT code, r²SCAN+rVV10+SOC single point with band energies (10 atoms, 45 k-points, bands at 12 k-points): 25 s on 4 vCPUs (Intel Xeon 6975P-C).", "Together these used 9.2 vCPU-minutes."]}}